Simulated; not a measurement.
{"formula": "HfTa(AsO4)3", "space_group": "R3c", "property": "piezoelectric response", "method": {"name": "r²SCAN, from the Berry phases and stresses of strained cells, the Born charges and the vibrations at Γ, at 0 K", "program": "dft", "known_error": "In our tests of r²SCAN on three crystals like wurtzite, d₃₃ was 2 to 20% from the measured one, and a soft crystal's coefficients, or those whose electrons' and atoms' parts largely cancel, can be much further off."}, "notes": ["The values leave out spin–orbit coupling.", "The remaining notes are on the crystal's structure and ground state.", "In a wide-gap oxide of Ti, V, Nb, Ta, Mo or W, the gap in r²SCAN is typically 0 to 15% below the measured edge of absorption, by our tests."], "caution": "Some of these results are doubtful; see the notes after them.", "structure": {"cell": {"a": 9.027, "c": 23.809}, "sites": [["Hf", "6a", 0, 0, 0.0026], ["Ta", "6a", 0, 0, 0.2151], ["As", "18b", 0.0588, 0.3837, 0.2764], ["O", "18b", 0.0431, 0.2002, 0.5542], ["O", "18b", 0.0507, 0.196, 0.2624], ["O", "18b", 0.152, 0.469, 0.6232], ["O", "18b", 0.1899, 0.4666, 0.3326]], "relaxed_in": "r²SCAN", "starting_structure": "a guess, made by putting other elements into another crystal's structure, and relaxing or resizing it with learned potentials"}, "values": {"largest_longitudinal_e_C_per_m2": null, "largest_longitudinal_d_pC_per_N": null, "largest_shear_d_pC_per_N": null, "size_of_hydrostatic_d_pC_per_N": null, "largest_longitudinal_g_mV_m_per_N": null, "largest_thickness_coupling_k2_percent": null, "largest_shear_thickness_coupling_k2_percent": null, "largest_clamped_film_e31f_C_per_m2": null, "largest_harvesting_figure_GPa": null, "e_C_per_m2": null, "d_pC_per_N": null}, "ground_state": {"method": "r²SCAN", "program": "dft", "energy_above_hull_meV_per_atom": 0, "magnetic_order": "none"}, "notes_on_the_results": {"notes": ["No reliable coefficients were found. The lowest vibration at Γ has a frequency of 21i cm⁻¹, which is within its error of zero, so the calculation can't tell whether the crystal would distort. That vibration's kinetic energy is 86% O and 11% As."]}, "run_times": {"this_property": ["r²SCAN DFPT Γ-point phonons, permittivity and Born charges with their ground state (34 atoms, 16 k-points, further k-points of its own for the field's response): 58 s on 16 vCPUs (AMD EPYC)."]}}